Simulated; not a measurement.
{"material": "amorphous SiO₂/largely crystalline HfO₂ with an oxide layer of 75% Sr and 25% Lu", "family": "dipole layers between amorphous silica and largely crystalline hafnia", "design": {"dopant": "Sr", "codopant": "Lu", "share": 25}, "added_cations_1e14_per_cm2": {"Lu": 1.81, "Sr": 5.44}, "method": "Learned potentials made this structure. NEP89 quenched the two films, and PET-MAD relaxed them, and then, with every mass set to 25 u, melted the middle of the stack at 5000 K, held it at 3200 K for 4.5 ps, cooled it to 1400 K in 9 ps and then to 100 K, and relaxed it. r²SCAN at 500 eV (PAW, Γ point, dipole correction) then relaxed it for up to 12 steps, towards 0.12 eV/Å. Atoms tagged 0 stayed where the potentials put them, and those tagged 2 moved as one body. The undoped stacks' and crystalline oxides' values were calculated beforehand in the DFT code, with the same PAW files. A threshold shift is the vacuum step of a blank, which is the same stack with a layer of HfO₂, less this stack's.", "check_against_measurements": "This method missed its check: for six elements, differences between mean shifts were 0.32 V off, where 0.25 was allowed and predicting no change gives 0.44. That supports a large change's direction, and not its size. The other quantities are unchecked. No measured shift was compared for Lu. Measured with Sr alone, in other stacks: the most negative of five caps of unknown dose (Kirsch et al., Applied Physics Letters, 2008), whose shifts were 0.25 to 0.6 V in size (Sivasubramani et al., VLSI Symposium 2007).", "limits": "There is no silicon channel, gate metal or fixed charge, and the layer was put at the interface by hand. The potentials have no explicit long-range electrostatics. PET-MAD's energies favour large dipoles more than r²SCAN's do, so it probably exaggerates differences between layers. The slab's free faces can set its gap. The melt's height is fixed by an assumed volume for each oxide, which the added thickness mostly repeats.", "note": "This is one small glass. Its step scatters from glass to glass by 0.6 to 1.2 V, depending on the layer, so only the mean of many is a prediction. A state's shares are as the DFT code divides it among the atoms, and another division would give other shares.", "zero_of_the_shifts": "The blank only adds HfO₂ to HfO₂, which should shift nothing, yet its vacuum step lies 0.26 ± 0.05 V from that of the stack with no layer, for an unknown cause. So the zero of these shifts is unsure by about that much, and those from the blank were mostly more negative than the measured ones.", "threshold_shift_of_all_cells_V": {"mean": -1.041, "standard_error": 0.085, "cells": 128, "mean_from_the_stack_with_no_layer": -0.776}, "r2SCAN": {"vacuum_step_hafnia_less_silica_eV": -0.948, "slab_gap_eV": 3.834, "highest_filled_state_shares": {"O": 0.95, "Si": 0.02, "Hf": 0.01, "Sr": 0.01, "Lu": 0.01}, "lowest_empty_state_shares": {"O": 0.57, "Si": 0.36, "Hf": 0.0, "Sr": 0.06, "Lu": 0.0}, "threshold_shift_V": -0.341, "largest_force_left_eV_per_angstrom": 0.095, "dopants": {"Lu": {"effective_coordination_number": 6.69, "oxygen_bond_angstrom": 2.275, "share_of_its_oxygens_on_Si": 0.42, "share_of_its_oxygens_on_Hf": 0.75}, "Sr": {"effective_coordination_number": 5.04, "oxygen_bond_angstrom": 2.531, "share_of_its_oxygens_on_Si": 0.63, "share_of_its_oxygens_on_Hf": 0.56}}, "Si_O_Si_bridges": 39, "oxygens_on_one_Si": 17, "O_O_bonds": 0}, "structure_from_the_learned_potentials": {"cell_angstrom": [10.5, 10.5, 29.0], "elements": "O O O Si O Si Si Si Si O O O Si O O Si O O Si O Si O O Si O Si O Si O Si O O O O O Si O O Si O Si O O O O O O Si O O O O O O O Si O Si Si Si Si O Si O O O O O Si O O O O Hf O Hf Hf O O O O O O O O O Hf Hf O O O Hf O Hf O O O O Hf O Hf O O O Hf O Hf Hf O O O O Hf Hf Hf O Hf Hf O Hf O O O Hf Hf Hf O O O Hf O Hf O O O O O O O O Hf O O O O Sr O O Sr Sr O Lu Sr O Sr O Sr O O Lu O", "tags": "10100111100101111100001100001000111111010101001000010001111010110101010022122122122221112121112222212211211121221221111211112212122111212111122211111111111111111", "positions_angstrom": [[3.267, 5.695, 9.799], [8.64, 5.703, 7.497], [2.0, 9.815, 9.21], [5.654, 4.928, 6.687], [6.681, 10.021, 8.797], [5.318, 0.395, 8.708], [7.528, 8.157, 15.267], [3.781, 6.717, 11.029], [1.926, 5.032, 9.172], [6.353, 4.644, 8.134], [8.553, 8.902, 7.379], [0.117, 9.011, 14.899], [1.719, 0.686, 8.478], [7.489, 5.833, 11.512], [10.457, 8.997, 12.23], [1.717, 2.661, 10.783], [4.373, 9.608, 8.171], [2.345, 2.265, 12.125], [2.967, 1.622, 5.909], [2.766, 3.223, 5.598], [8.082, 9.222, 8.876], [2.188, 3.916, 7.967], [7.434, 7.73, 9.458], [2.846, 9.569, 15.029], [8.873, 7.211, 5.35], [7.969, 4.474, 8.344], [9.904, 9.843, 5.338], [2.728, 4.519, 6.552], [7.108, 6.895, 14.414], [0.227, 0.651, 5.879], [0.451, 7.987, 6.72], [4.494, 1.259, 5.416], [7.396, 9.662, 14.655], [9.29, 9.47, 9.937], [9.681, 4.577, 12.267], [3.204, 8.767, 8.887], [1.248, 1.694, 9.656], [4.244, 9.828, 17.709], [8.563, 2.838, 5.956], [5.976, 4.324, 15.596], [8.208, 5.837, 5.926], [4.677, 0.874, 10.083], [2.876, 1.287, 7.503], [6.671, 3.159, 17.968], [8.455, 3.114, 7.57], [5.592, 3.574, 5.822], [9.769, 6.862, 10.82], [9.53, 8.482, 6.166], [0.432, 0.506, 7.495], [6.58, 5.996, 5.879], [1.726, 0.815, 5.217], [3.352, 8.216, 10.424], [4.114, 5.325, 6.813], [0.811, 6.047, 8.506], [7.326, 1.817, 5.541], [9.353, 8.405, 11.208], [2.144, 0.454, 15.35], [5.564, 3.225, 16.666], [6.951, 7.278, 10.955], [1.43, 6.865, 7.254], [9.017, 5.399, 11.096], [1.761, 5.754, 6.103], [0.743, 8.418, 13.552], [1.332, 4.168, 10.453], [8.563, 4.352, 5.27], [5.188, 1.754, 16.102], [5.712, 1.647, 7.654], [5.377, 7.08, 11.108], [5.797, 2.002, 6.084], [7.829, 8.374, 11.846], [2.737, 7.598, 7.884], [9.898, 2.016, 5.575], [8.179, 3.078, 21.97], [9.653, 10.078, 23.354], [9.247, 3.032, 18.006], [9.654, 3.078, 23.354], [1.815, 8.327, 22.251], [1.329, 6.765, 18.023], [0.449, 4.826, 23.722], [2.928, 6.577, 21.967], [9.576, 1.378, 19.856], [5.65, 6.579, 21.773], [8.508, 1.329, 23.783], [3.256, 4.828, 23.781], [8.177, 6.581, 21.97], [1.573, 4.854, 20.077], [5.359, 3.138, 19.68], [2.818, 8.42, 18.19], [0.448, 8.328, 23.725], [4.316, 1.426, 19.568], [5.648, 10.078, 21.773], [5.225, 10.138, 19.625], [6.85, 4.752, 20.116], [0.289, 6.482, 19.735], [0.402, 3.077, 21.766], [5.697, 1.327, 23.73], [2.931, 3.078, 21.966], [8.508, 8.33, 23.783], [4.402, 3.076, 23.357], [6.73, 8.311, 20.025], [7.066, 1.329, 22.258], [3.255, 1.328, 23.78], [4.015, 6.672, 17.926], [4.122, 8.378, 19.847], [7.067, 4.829, 22.256], [6.633, 10.21, 18.171], [5.306, 6.594, 19.613], [0.351, 10.22, 19.658], [0.399, 10.076, 21.767], [4.26, 3.56, 17.608], [0.4, 6.578, 21.768], [8.509, 4.83, 23.782], [7.737, 8.302, 18.179], [7.064, 8.329, 22.26], [1.818, 4.826, 22.251], [1.545, 1.359, 20.123], [0.24, 3.013, 19.66], [6.023, 10.412, 16.114], [9.59, 4.739, 19.842], [4.399, 10.077, 23.357], [1.299, 8.321, 20.113], [9.218, 5.29, 16.584], [4.266, 4.845, 19.856], [8.14, 4.944, 18.461], [1.816, 1.328, 22.25], [9.653, 6.578, 23.354], [9.118, 9.807, 18.594], [5.697, 4.827, 23.727], [2.286, 9.024, 13.492], [4.4, 6.576, 23.357], [5.652, 3.077, 21.772], [0.03, 3.806, 16.438], [9.076, 6.938, 18.857], [2.603, 8.251, 16.029], [3.255, 8.328, 23.779], [6.693, 6.381, 18.123], [0.448, 1.329, 23.722], [6.358, 8.35, 16.481], [1.467, 9.932, 18.072], [1.34, 3.203, 17.946], [8.087, 1.242, 18.453], [2.927, 10.078, 21.967], [8.177, 10.079, 21.97], [5.696, 8.328, 23.732], [8.694, 4.48, 9.774], [4.844, 6.625, 15.534], [4.467, 9.748, 14.743], [10.02, 2.981, 14.796], [2.891, 1.358, 17.449], [9.546, 0.567, 14.901], [8.771, 7.957, 16.321], [0.333, 7.11, 16.049], [8.024, 4.717, 14.183], [7.802, 1.026, 16.452], [1.433, 4.734, 13.29], [1.482, 5.07, 15.894], [3.777, 0.0, 12.092], [3.218, 6.197, 12.398], [6.824, 1.423, 20.093], [2.742, 4.953, 18.206], [0.589, 6.844, 13.838]]}, "structure_after_r2SCAN": {"cell_angstrom": [10.5, 10.5, 29.0], "elements": "O O O Si O Si Si Si Si O O O Si O O Si O O Si O Si O O Si O Si O Si O Si O O O O O Si O O Si O Si O O O O O O Si O O O O O O O Si O Si Si Si Si O Si O O O O O Si O O O O Hf O Hf Hf O O O O O O O O O Hf Hf O O O Hf O Hf O O O O Hf O Hf O O O Hf O Hf Hf O O O O Hf Hf Hf O Hf Hf O Hf O O O Hf Hf Hf O O O Hf O Hf O O O O O O O O Hf O O O O Sr O O Sr Sr O Lu Sr O Sr O Sr O O Lu O", "tags": "10100111100101111100001100001000111111010101001000010001111010110101010022122122122221112121112222212211211121221221111211112212122111212111122211111111111111111", "positions_angstrom": [[3.282, 5.7, 9.799], [8.64, 5.703, 7.497], [1.993, 9.804, 9.181], [5.654, 4.928, 6.687], [6.681, 10.021, 8.797], [5.322, 0.398, 8.702], [7.37, 8.871, 15.284], [3.781, 6.757, 11.017], [1.935, 5.039, 9.176], [6.353, 4.644, 8.134], [8.553, 8.902, 7.379], [-0.189, 9.432, 14.625], [1.719, 0.686, 8.478], [7.511, 5.905, 11.561], [10.594, 9.082, 11.998], [1.675, 2.69, 10.816], [4.373, 9.63, 8.144], [2.307, 2.297, 12.154], [2.967, 1.622, 5.909], [2.766, 3.223, 5.598], [8.082, 9.222, 8.876], [2.188, 3.916, 7.967], [7.427, 7.744, 9.458], [2.606, 10.152, 15.053], [8.873, 7.211, 5.35], [7.969, 4.474, 8.344], [9.904, 9.843, 5.338], [2.728, 4.519, 6.552], [6.983, 7.549, 14.503], [0.227, 0.651, 5.879], [0.451, 7.987, 6.72], [4.494, 1.259, 5.416], [7.202, 10.352, 14.621], [9.302, 9.512, 9.877], [9.693, 4.7, 12.306], [3.212, 8.781, 8.866], [1.294, 1.706, 9.667], [3.884, 10.52, 17.798], [8.563, 2.838, 5.956], [5.829, 4.957, 15.595], [8.208, 5.837, 5.926], [4.698, 0.894, 10.07], [2.876, 1.287, 7.503], [6.334, 3.835, 18.01], [8.455, 3.114, 7.57], [5.592, 3.574, 5.822], [9.772, 6.892, 10.753], [9.53, 8.482, 6.166], [0.432, 0.506, 7.495], [6.58, 5.996, 5.879], [1.726, 0.815, 5.217], [3.395, 8.24, 10.387], [4.114, 5.325, 6.813], [0.811, 6.047, 8.506], [7.326, 1.817, 5.541], [9.405, 8.446, 11.134], [1.788, 0.988, 15.335], [5.294, 3.912, 16.668], [6.962, 7.335, 10.968], [1.43, 6.865, 7.254], [9.025, 5.446, 11.093], [1.761, 5.754, 6.103], [0.684, 8.758, 13.473], [1.31, 4.191, 10.446], [8.563, 4.352, 5.27], [4.926, 2.434, 16.112], [5.712, 1.647, 7.654], [5.392, 7.102, 11.14], [5.797, 2.002, 6.084], [7.894, 8.424, 11.818], [2.737, 7.598, 7.884], [9.898, 2.016, 5.575], [7.801, 3.834, 22.01], [9.275, 10.833, 23.395], [8.901, 3.785, 18.066], [9.276, 3.833, 23.395], [1.437, 9.083, 22.292], [0.974, 7.495, 18.068], [0.07, 5.581, 23.762], [2.55, 7.333, 22.007], [9.219, 2.118, 19.899], [5.271, 7.335, 21.813], [8.129, 2.084, 23.823], [2.878, 5.583, 23.821], [7.799, 7.336, 22.011], [1.219, 5.604, 20.112], [5.024, 3.858, 19.725], [2.462, 9.144, 18.268], [0.07, 9.084, 23.766], [3.979, 2.175, 19.537], [5.27, 10.833, 21.814], [4.878, 10.859, 19.638], [6.512, 5.518, 20.132], [-0.06, 7.215, 19.777], [0.024, 3.832, 21.807], [5.319, 2.083, 23.77], [2.553, 3.833, 22.007], [8.13, 9.085, 23.824], [4.024, 3.832, 23.397], [6.377, 9.058, 20.03], [6.688, 2.084, 22.299], [2.877, 2.084, 23.82], [3.669, 7.409, 18.005], [3.768, 9.102, 19.926], [6.689, 5.584, 22.297], [6.294, 10.963, 18.167], [4.962, 7.313, 19.648], [0.016, 10.969, 19.699], [0.021, 10.832, 21.808], [3.944, 4.348, 17.48], [0.022, 7.334, 21.808], [8.131, 5.586, 23.822], [7.43, 9.047, 18.216], [6.686, 9.085, 22.3], [1.44, 5.582, 22.292], [1.188, 2.097, 20.188], [-0.109, 3.742, 19.722], [5.856, 11.14, 16.077], [9.246, 5.481, 19.88], [4.021, 10.833, 23.398], [0.948, 9.072, 20.144], [8.96, 6.009, 16.573], [3.931, 5.547, 19.858], [7.812, 5.696, 18.491], [1.438, 2.084, 22.291], [9.275, 7.334, 23.395], [8.77, 10.539, 18.679], [5.319, 5.583, 23.767], [2.18, 9.469, 13.538], [4.022, 7.332, 23.397], [5.274, 3.832, 21.813], [-0.253, 4.48, 16.55], [8.706, 7.647, 18.908], [2.303, 8.901, 16.103], [2.877, 9.083, 23.819], [6.332, 7.105, 18.099], [0.07, 2.084, 23.763], [6.162, 9.091, 16.472], [1.109, 10.692, 18.087], [1.032, 3.838, 18.036], [7.743, 1.983, 18.502], [2.549, 10.834, 22.008], [7.798, 10.834, 22.011], [5.318, 9.083, 23.772], [8.659, 4.508, 9.793], [4.744, 7.213, 15.778], [4.217, 10.418, 14.797], [9.958, 3.539, 14.94], [2.62, 2.058, 17.389], [9.611, 1.081, 15.194], [8.589, 8.768, 16.387], [0.089, 7.698, 16.038], [7.845, 5.333, 14.182], [7.599, 1.716, 16.48], [1.356, 5.008, 13.434], [1.269, 5.688, 16.088], [3.86, 0.181, 12.145], [3.164, 6.308, 12.384], [6.471, 2.157, 20.139], [2.385, 5.66, 18.2], [0.6, 7.21, 13.896]]}, "run_times": ["melt and quench of 2 cells with the learned potential PET-MAD, 64 runs (161 atoms): 2,335 to 5,266 s each on 4 vCPUs (AMD EPYC, Intel Xeon).", "r²SCAN relaxation, 128 runs (161 atoms): 110 to 1,275 s each on 16 vCPUs (AMD EPYC, Intel Xeon).", "HSE06 single point, 4 runs (161 atoms): 382 to 676 s each on 16 vCPUs (AMD EPYC)."]}